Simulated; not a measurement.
{"formula": "BaRuO3", "space_group": "R-3m", "property": "relaxed structure and ground state", "method": {"name": "MS2", "program": "VASP 6.6.1", "in_general": "The crystal is relaxed with density functional theory in VASP, a plane-wave PAW code, using MS2, a meta-GGA functional, with spin. DFT starts from a learned potential's guess (PET-MAD or PET-OMat) where that lies near the starting structure, and from the starting structure too where the guess goes far. A few collinear magnetic orders are tried wherever a moment survives, and the relaxation keeps the starting symmetry unless such an order lowers it. All this is at 0 K, for perfectly ordered crystals, without zero-point energy, spin–orbit coupling, a Hubbard U or long-range dispersion forces. VASP gives the energies, forces and stresses, and our own optimiser moves the atoms and the cell, with the stress corrected for the finite cutoff. In our tests, runs on one structure settled in states up to 0.17 eV per atom apart, and volumes were up to 8% too small.", "caveats": ["The ground state's runs didn't search the filling of the open d or f shell, so a state of lower energy, perhaps with a gap, may have been missed.", "In our tests on magnetic metals, MS2's runs in VASP on one structure settled in states up to 0.17 eV per atom apart."]}, "structure": {"cell": {"a": 5.758, "c": 21.478}, "sites": [["Ba", "3a", 0, 0, 0], ["Ba", "6c", 0, 0, 0.2182], ["Ru", "3b", 0, 0, 0.5], ["Ru", "6c", 0, 0, 0.3836], ["O", "9e", 0.5, 0, 0], ["O", "18h", 0.1571, 0.8429, 0.5583]], "relaxed_in": "MS2", "starting_structure": "a calculated one from the Materials Project", "before_relaxation": {"space_group": "R-3m", "cell": {"a": 5.795, "c": 21.589}, "sites": [["Ba", "3a", 0, 0, 0], ["Ba", "6c", 0, 0, 0.2179], ["Ru", "3b", 0, 0, 0.5], ["Ru", "6c", 0, 0, 0.3831], ["O", "9e", 0.5, 0, 0], ["O", "18h", 0.156, 0.844, 0.5585]]}}, "values": {"volume_Å3_per_atom": 13.71, "density_g_per_cm3": 6.94, "formation_energy_eV_per_atom": -1.955, "band_gap_eV": 0.0, "magnetic_order": "ferrimagnetic", "net_spin_moment_μB_per_formula_unit": 0.67, "largest_atomic_spin_moment_μB": 0.79}, "notes_on_the_results": {"notes": ["Relaxed BaRuO₃: space group R-3m, 15 atoms in the primitive cell, 13.71 Å³ per atom, 6.94 g/cm³", "Neighbours: Ba1 has 12 O (6 at 2.88 and 6 at 2.92 Å) [BaO₁₂ cuboctahedron]. Ba2 has 12 O (6 at 2.88, 3 at 2.94 and 3 at 2.98 Å) [BaO₁₂ anticuboctahedron]. Ru1 has 6 O at 2.01 Å and 2 Ru at 2.50 Å [RuO₆ octahedron, angles 85 to 95°]. Ru2 has 6 O (3 at 1.98 and 3 at 2.00 Å) and 1 Ru at 2.50 Å [RuO₆ octahedron, angles 85 to 93°]. O1 has 2 Ru at 1.98 Å (180° apart) and 4 Ba (2 at 2.88 and 2 at 2.98 Å). O2 has 2 Ru at 2.00 and 2.01 Å (77° apart) and 4 Ba (2 at 2.88, 1 at 2.92 and 1 at 2.94 Å). The shortest Ba–Ru distance is 3.50 Å and Ba–Ba 3.99 Å.", "Formation energy: −1.955 eV per atom, from bcc Ba (space group Im-3m), hcp Ru (space group P6_3/mmc) and O₂ molecules.", "Magnetism: ferrimagnetic, with a net moment of 0.67 μB per formula unit (μ₀M = 0.113 T). Spins are opposed in all of the Ru1–Ru2 pairs at 2.50 Å. The pairs that O bridges at over 140° are Ru–O–Ru at 3.96 Å (180°), all parallel. The moments within atomic spheres, whose radii are about 0.4 of each atom's shortest bond and so grow with it, are Ru1 −0.56; Ru2 0.79; O1 0.20; O2 0.03 and −0.06 μB.", "This is the lowest state found from 23 collinear starts. On one structure close to the final one, rougher runs with fewer k-points give the states these energies in meV per Ru, by the share of pairs that are opposed: this order (all of Ru1–Ru2 at 2.50 Å, none of Ru2–Ru2 at 3.94 Å and none at 3.98 Å), −20; half of Ru1–Ru2 at 2.50 Å, all of Ru2–Ru2 at 3.94 Å and all at 3.98 Å, −5.1; half of Ru1–Ru2 at 2.50 Å, none of Ru2–Ru2 at 3.94 Å and none at 3.98 Å, −1.1; parallel, 0. The lowest of them had no final run. Some spins of a parallel start turned over by themselves, so there is no relaxed parallel state to compare with. The list leaves out further states, from +6.7 up.", "The starting symmetry leaves electrons in a partly filled degenerate level, so strains that split it were tried too, and led to this state.", "The state that parallel spins led to gains 37 meV per Ru on leaving the crystal's symmetry, under which the electrons share a degenerate level's orbitals equally. That comes from filling some of those orbitals rather than others, together with the distortion, and mostly from the filling if the atoms hardly move.", "That distortion strains the crystal by up to 0.5% and shifts atoms by up to 0.03 Å, which is averaged out in the structure above. Before that averaging, Ru1 has 6 O (2 at 1.97 and 4 at 2.02 Å).", "Band gap (MS2): none, so it is a metal. Its electrons could fill whole bands, but these overlap the next by at least 0.75 eV. The density of states at the Fermi level, averaged over about 0.1 eV, is 0.19 per eV per atom. Its spin polarisation is 100%, in favour of the minority spin. It is a half-metal: the majority spin has a gap of 0.44 eV, with the Fermi level 0.20 eV above the gap's lower edge."]}, "run_times": {"this_calculation": ["VASP, MS2 single point, 17 runs (15 atoms, light settings): from 2.5 min (25 k-points, spin-polarised) to 16 min (75 k-points, spin-polarised) on 4 vCPUs, summing to 2.4 h.", "VASP, MS2 single point, 14 runs (spin-polarised): from 3.9 min (30 atoms, 49 k-points, light settings) to 57 min (30 atoms, 54 k-points, light settings) on 16 vCPUs, summing to 3.3 h.", "The learned potential PET-OMat, finite-difference Hessian to precondition DFT's relaxation, 7 runs: from 7 s (15 atoms) to 16 s (30 atoms) on 4 vCPUs, summing to 83 s.", "VASP, MS2 relaxation, 5 runs (15 atoms, spin-polarised): from 9.7 min (108 k-points, 4 steps) to 22 min (96 k-points, 5 steps) on 16 vCPUs, summing to 77 min.", "VASP, MS2 relaxation, 2 runs (spin-polarised): 17 min (15 atoms, 240 k-points, 3 steps) and 44 min (30 atoms, 48 k-points, 5 steps) on 32 vCPUs (AMD EPYC).", "VASP, MS2 single point with band energies (15 atoms, 240 k-points, bands at 220 k-points, spin-polarised): 20 min on 32 vCPUs (Intel Xeon).", "Together these used 127 vCPU-hours."]}}